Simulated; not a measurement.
{"material": "amorphous B₄₃N₂₉C₂₈ at 3.231 g/cm³", "family": "covalent amorphous films", "design": {"base": "B", "second": "N", "second_percent": 29, "third": "C", "third_percent": 28, "fourth": null, "fourth_percent": 0, "packing": 95}, "nominal_atomic_percent": {"B": 43.0, "C": 28.0, "N": 29.0}, "method": "One cell of this glass, which learned potentials quenched from the melt and DFT then relaxed. One cell's values scatter about the glass's. Springs hindered gas molecules from forming while it was hot, and where there is Si they also hinder any O from bonding to C or H. The density is an input. So fast a quench leaves far more dangling bonds than a real film has, and the composition may really crystallise or unmix. VASP then calculated the cells in r²SCAN+rVV10 at one k-point, without spin. A cell counts as relaxed if no force is over 0.15 eV/Å. A learned potential proposes how the ions follow a strain or a field, and directions in which it slides are pinned. That can leave one cell's modulus a fifth too high. The moduli are Voigt's averages, an upper bound. Neighbours are counted within 0.4 Å of the sum of their covalent radii but not across four-membered rings, and their means are over the atoms other than hydrogen. The mean bond length averages each kind of bond's median, and leaves out bonds to hydrogen. The formation energy is from the elements' crystals and molecules, whose runs had their own cutoff and k-meshes, with no correction. The electrons' responses are plain r²SCAN's. The spectrum is of independent electrons on a finer mesh, with the empty bands raised by HSE06's shift. The index is at 633 nm, from ε∞ in a finite field, with that spectrum's dispersion. A defect's absorption can pull a cell's index below √ε∞.", "check_against_measurements": {"summary": "Against measurements on deposited films, at their measured densities, this method's mean error, and its root-mean-square error in a change, were: Young's modulus 15% high and 31% (9 cases, and 4 with no value); index 31% high and 76% (10 cases, and 7 with no value); dielectric constant κ 4% low and 23% (13 cases, and 1 with no value). Over amorphous materials of all sorts, they were 1% high and 2% for 50 bond lengths, and 1% high and 13% for 53 coordination numbers. The index did no better than predicting no change. No formation energy or thermal conductivity was compared.", "properties": {"Young's modulus": {"bar": "missed, with an error in a change of 31%, against a bar of 22% and 143% for predicting no change", "least_change_taken_as_resolved": "37%"}, "dielectric constant κ": {"bar": "missed, with an error in a change of 23%, against a bar of 15% and 40% for predicting no change", "least_change_taken_as_resolved": "27%"}, "mean bond length": {"bar": "missed, with an error in a change of 2.7% among films, against a bar of 2% and 22% for predicting no change", "least_change_taken_as_resolved": "4%"}, "mean coordination number": {"bar": "missed, with an error in a change of 13% (15% among films), against a bar of 10% and 69% for predicting no change", "least_change_taken_as_resolved": "17%"}}, "failed": {"refractive index": "an error in a change of 76%, against a bar of 3.5% and 18% for predicting no change"}}, "atoms_in_the_cell": {"B": 43, "C": 28, "N": 29}, "density_g_per_cm3": 3.231, "youngs_modulus_gpa": 630.282, "mean_coordination": 3.9, "mean_bond_length_angstrom": 1.554, "formation_energy_ev_per_atom": -0.25, "pressure_gpa": 22.951, "refractive_index": 2.771, "bulk_modulus_gpa": 383.992, "shear_modulus_gpa": 256.957, "electronic_dielectric_constant": 6.344, "hse06_gap_between_levels_at_gamma_ev": 1.835, "failures": [], "structure_from_the_learned_potential": {"cubic_cell_side_angstrom": 8.529, "positions_angstrom": {"B": [[4.777, 0.919, 1.35], [7.687, 0.726, 0.08], [7.261, 3.133, 4.328], [5.619, 3.854, 7.304], [2.616, 2.468, 2.639], [3.367, 4.555, 4.978], [4.924, 3.017, 3.539], [7.111, 4.961, 2.652], [7.094, 1.014, 2.966], [0.526, 1.438, 4.569], [7.107, 6.572, 6.39], [6.11, 7.708, 4.675], [5.196, 5.922, 8.348], [3.188, 5.032, 7.388], [2.565, 8.307, 5.024], [1.761, 4.314, 1.52], [5.664, 5.109, 4.624], [4.562, 0.6, 6.342], [8.251, 2.698, 1.315], [4.125, 6.613, 3.53], [0.922, 3.657, 5.436], [5.609, 2.191, 8.068], [7.086, 4.524, 0.344], [1.117, 1.378, 6.456], [1.919, 7.223, 3.315], [3.215, 0.371, 1.516], [1.531, 3.464, 7.831], [0.011, 8.061, 4.852], [4.255, 0.566, 3.135], [0.712, 0.552, 2.216], [1.922, 1.828, 0.408], [7.022, 1.195, 6.2], [1.754, 6.955, 0.826], [3.077, 2.18, 4.954], [5.969, 3.038, 2.075], [1.502, 6.174, 5.823], [8.489, 6.751, 1.896], [8.0, 5.696, 4.361], [4.292, 6.674, 6.009], [4.061, 4.647, 2.488], [1.469, 3.366, 3.563], [3.017, 8.47, 7.619], [7.704, 2.919, 6.951]], "C": [[5.531, 8.111, 0.971], [5.997, 7.535, 2.242], [0.494, 0.004, 8.107], [0.416, 7.154, 8.217], [8.456, 5.595, 2.859], [3.936, 3.354, 0.562], [7.673, 6.935, 0.535], [6.709, 8.056, 0.062], [8.069, 5.42, 6.739], [4.632, 6.117, 2.077], [3.159, 3.702, 1.747], [0.821, 6.091, 7.263], [1.173, 4.786, 2.949], [6.589, 5.873, 0.634], [4.438, 4.501, 8.113], [1.643, 0.721, 7.759], [3.152, 7.681, 0.492], [5.89, 8.472, 3.308], [1.753, 5.095, 7.927], [2.135, 5.696, 3.271], [6.375, 7.665, 7.164], [4.426, 6.96, 0.767], [3.089, 2.536, 8.19], [7.278, 4.276, 7.413], [4.14, 1.732, 7.434], [5.375, 3.102, 5.934], [5.115, 2.388, 0.997], [6.15, 6.076, 2.048]], "N": [[0.225, 2.86, 4.306], [7.21, 3.729, 1.587], [1.38, 7.374, 4.867], [5.471, 6.516, 6.976], [4.811, 3.942, 4.845], [8.488, 0.52, 3.576], [0.705, 2.854, 6.7], [3.343, 5.33, 3.706], [0.954, 3.052, 0.685], [7.437, 7.028, 4.955], [0.393, 5.098, 5.447], [4.266, 2.038, 5.97], [2.357, 3.512, 4.956], [1.646, 5.478, 0.733], [2.072, 1.237, 1.847], [6.913, 4.64, 4.214], [6.755, 2.593, 5.631], [3.805, 1.981, 3.591], [3.293, 7.926, 3.635], [8.394, 0.733, 5.801], [6.399, 2.391, 3.346], [3.135, 5.624, 6.033], [1.097, 7.619, 2.1], [3.553, 8.025, 6.18], [5.115, 6.516, 4.671], [7.047, 1.729, 7.662], [5.966, 0.107, 6.094], [2.001, 1.178, 5.138], [7.946, 1.271, 1.58]]}}, "structure_relaxed_by_dft": {"cubic_cell_side_angstrom": 8.529, "positions_angstrom": {"B": [[4.806, 0.863, 1.391], [7.659, 0.723, 0.086], [7.258, 3.142, 4.328], [5.617, 4.114, 7.16], [2.619, 2.481, 2.64], [3.357, 4.567, 4.983], [4.941, 3.006, 3.537], [7.106, 4.948, 2.666], [7.077, 1.019, 2.967], [0.518, 1.46, 4.565], [7.284, 6.659, 6.344], [6.101, 7.733, 4.695], [5.151, 5.937, 8.388], [3.195, 5.038, 7.386], [2.557, 8.328, 5.028], [1.805, 4.309, 1.515], [5.667, 5.14, 4.649], [4.556, 0.591, 6.363], [8.263, 2.682, 1.287], [4.13, 6.622, 3.546], [0.919, 3.655, 5.444], [5.582, 1.957, 8.141], [7.124, 4.536, 0.351], [1.107, 1.387, 6.465], [1.881, 7.208, 3.34], [3.174, 0.335, 1.563], [1.584, 3.443, 7.823], [0.028, 8.087, 4.826], [4.247, 0.556, 3.151], [0.708, 0.546, 2.223], [1.933, 1.783, 0.409], [7.007, 1.187, 6.202], [1.737, 6.97, 0.847], [3.084, 2.194, 4.96], [5.972, 3.02, 2.057], [1.521, 6.186, 5.828], [8.447, 6.778, 1.91], [8.018, 5.694, 4.345], [4.263, 6.675, 6.017], [4.089, 4.648, 2.483], [1.47, 3.362, 3.541], [2.921, 8.356, 7.603], [7.692, 2.95, 6.952]], "C": [[5.535, 8.071, 0.971], [6.002, 7.5, 2.249], [0.464, 8.525, 8.094], [0.393, 7.143, 8.234], [8.441, 5.601, 2.838], [3.938, 3.329, 0.538], [7.642, 6.935, 0.532], [6.706, 8.032, 0.04], [8.106, 5.432, 6.712], [4.653, 6.17, 2.105], [3.189, 3.701, 1.733], [0.838, 6.1, 7.268], [1.155, 4.807, 2.961], [6.578, 5.849, 0.649], [4.448, 4.489, 8.104], [1.635, 0.685, 7.742], [3.169, 7.709, 0.494], [5.872, 8.489, 3.305], [1.777, 5.095, 7.936], [2.121, 5.701, 3.259], [6.367, 7.588, 7.127], [4.443, 6.959, 0.775], [3.083, 2.51, 8.166], [7.266, 4.318, 7.393], [4.182, 1.767, 7.403], [5.383, 3.111, 5.909], [5.089, 2.336, 0.986], [6.17, 6.045, 2.071]], "N": [[0.219, 2.88, 4.311], [7.213, 3.709, 1.565], [1.384, 7.386, 4.864], [5.381, 6.477, 7.01], [4.821, 3.964, 4.837], [8.494, 0.538, 3.572], [0.689, 2.862, 6.713], [3.35, 5.328, 3.693], [0.972, 3.028, 0.677], [7.469, 7.052, 4.927], [0.42, 5.105, 5.443], [4.31, 2.057, 5.97], [2.361, 3.521, 4.955], [1.69, 5.491, 0.749], [2.078, 1.23, 1.87], [6.92, 4.657, 4.249], [6.74, 2.589, 5.629], [3.819, 1.98, 3.597], [3.293, 7.942, 3.636], [8.382, 0.747, 5.804], [6.394, 2.387, 3.344], [3.118, 5.637, 6.032], [1.083, 7.612, 2.105], [3.523, 8.033, 6.196], [5.111, 6.535, 4.693], [6.998, 1.745, 7.678], [5.955, 0.079, 6.09], [2.002, 1.195, 5.153], [7.95, 1.254, 1.559]]}}, "run_times": ["melt and quenches on learned NEPs in LAMMPS, and an anneal on PET-MAD-S 1.6, 6 runs (100 atoms): 6,522 to 7,109 s each on 4 vCPUs (AMD EPYC).", "r²SCAN+rVV10 relaxation in VASP, 5 runs (100 atoms): 316 to 839 s each on 16 vCPUs (AMD EPYC, Intel Xeon).", "r²SCAN response to a field in VASP, 3 runs (100 atoms): 384 to 759 s each on 16 vCPUs (AMD EPYC).", "r²SCAN+rVV10 force constants in VASP, with no result, 2 runs: 346 to 413 s each on 16 vCPUs (AMD EPYC).", "r²SCAN+rVV10 elastic constants in VASP, with no result: 226 s on 16 vCPUs (Intel Xeon).", "HSE06 levels in VASP, 3 runs (100 atoms): 49 to 113 s each on 16 vCPUs (AMD EPYC).", "r²SCAN optical spectrum in VASP, 3 runs (100 atoms): 151 to 179 s each on 16 vCPUs (AMD EPYC, Intel Xeon).", "r²SCAN+rVV10 force constants in VASP (100 atoms): 627 s on 16 vCPUs (AMD EPYC).", "r²SCAN+rVV10 elastic constants in VASP, 4 runs (100 atoms): 530 to 664 s each on 16 vCPUs (AMD EPYC, Intel Xeon)."]}